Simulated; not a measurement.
{"formula": "CaLa4Mg", "space_group": "P4/mmm", "property": "plasma frequency and Fermi velocity", "method": {"name": "r²SCAN", "program": "The DFT code and BoltzTraP2 26.3.1", "known_error": "In our tests on 28 metals, its plasma frequencies missed the measured ones by 13% in the median and were mostly too high, most of all in the magnets Fe and FeSn, at 1.7 and 2.6 times the measured."}, "notes": ["BoltzTraP2 interpolated the bands from 926 irreducible k-points. The sums over the Fermi surface are at 300 K, without spin–orbit coupling, averaged over magnetic domains. The plasma frequency is Drude's, unscreened. All electrons are taken to have one mean free path λ, which isn't calculated. Correlations that make electrons heavier are left out.", "These are the figures of the magnetic order that is given, and can change much with that order."], "caution": "The crystal's structure or ground state is in some doubt; see the notes after the results.", "structure": {"cell": {"a": 3.837, "c": 15.113}, "sites": [["Ca", "1a", 0, 0, 0], ["La", "2g", 0, 0, 0.356], ["La", "2h", 0.5, 0.5, 0.1897], ["Mg", "1d", 0.5, 0.5, 0.5]], "relaxed_in": "r²SCAN", "starting_structure": "a calculated one from the Alexandria database"}, "values": {"plasma_frequency_eV": 2.29, "rms_fermi_velocity_1e5_m_per_s": 2.75, "resistivity_times_mean_free_path_1e-16_ohm_m2": 27.7, "lowest_plasma_frequency_eV": 2.17, "highest_plasma_frequency_eV": 2.35, "resistivity_times_mean_free_path_along_best_axis_1e-16_ohm_m2": 26.8, "resistivity_times_mean_free_path_along_worst_axis_1e-16_ohm_m2": 29.8}, "ground_state": {"method": "r²SCAN", "program": "dft", "energy_above_hull_meV_per_atom": 32, "magnetic_order": "antiferromagnetic"}, "notes_on_the_results": {"notes": ["The plasma frequency is 2.35 eV in the ab plane and 2.17 along c, with a root mean square of 2.29. On their own k-mesh, these sums have 0.99 states per eV and atom at the Fermi level.", "The resistivity times λ is 26.8 × 10⁻¹⁶ Ω m² in the ab plane and 29.8 along c, with a harmonic mean of 27.7.", "The remaining notes are on the crystal's structure and ground state.", "DFT often gives a metal weak moments that the real one lacks, so this one's may not be real.", "In its magnetic order, a distortion shifts atoms by up to 0.01 Å, which is averaged out in the structure that is given."]}, "run_times": {"this_property": ["r²SCAN single point with band energies, 8 runs (12 atoms, 200 k-points, spin-polarised): from 69 s (bands at 55 k-points) to 2.7 min (bands at 463 k-points) on 16 vCPUs (AMD EPYC), summing to 16 min.", "BoltzTraP2, band interpolation and Boltzmann transport, 4 runs (12 atoms, 24 bands): from 4 s (55 irreducible k-points) to 10 s (926 irreducible k-points) on 4 vCPUs (AMD EPYC), summing to 25 s.", "Together these used 4.4 vCPU-hours."]}}